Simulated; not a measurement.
{"series": "A molecule breaks one of a surface atom's bonds (the etchant: F₂; the proton's relay: none; the atom's end groups: H; the atom's bonds to the solid: 3; the kind of bond: an end group's)", "what_changes": "the surface and its site", "about": "These values are gathered from the members' own records, and the series may have further members that aren't given here. A pair of members is compared in the methods that have both. The methods disagree on it if two put it in opposite orders, each by more than any stated margin, and it's otherwise too close to tell if one is within that margin. Signs are counted likewise. A percentage is null where the mean size is within the margin. Agreement between methods doesn't show that they're right.", "quantities": [{"quantity": "the largest rise on the whole way from the reactants to the products, any desorption included, in eV", "methods_and_checks": [{"for": ["Ge(100)-(2×1), with one H on each dimer atom; site 1; (*Ge)₂(*GeH)GeH; bond to H", "Si(110), with one H on each top Si atom; site 1; (*Si)(*SiH)₂SiH; bond to H"], "about": "Plane-wave PAW DFT on slabs in VASP 6.6.1, with no zero-point terms. A learned potential proposed the structures, r²SCAN+rVV10 converged them, and any other method is a single point on those. Where 17 saddles from the same search were set against experiments, mostly for small molecules on silicon and metals, r²SCAN+rVV10's energy from the gas was off by 0.38 eV on average (70% of their mean size), and too low in 16. Against seven measured activation energies of eliminations from silanes, halodisilanes and germanes in the gas, r²SCAN+rVV10 with zero-point terms was off by 0.18 eV on average (8%), and missed our mark on the changes between like reactions (0.28 eV off, or about 100% of their mean size). On those molecules ωB97M-V (7%) and CCSD(T) (5%) met our marks. The highest step of one atom's removal didn't predict the measured activation energies of eight whole etches of Si and SiO₂, and missed our mark. Three of those, all by halogens or their atoms, had a stage for which no path to a stable product was found, and the other five were off by 0.8 eV on average (about 80%). These checks, and any counts of repeated searches, are from calculations in our DFT code, another code. The quickest 26 of 28 steps that were searched afresh in both codes had the same sort of outcome, though in one a search found only a part of the path. Their r²SCAN+rVV10 barriers and other energies differed by a mean 0.018 eV (under 2%), and by at most 0.05 eV but for two reaction energies (0.13 and 0.28 eV), whose searches probably found different products. The other 2 weren't compared. RPBE has no dispersion term, so can put a state that dispersion binds, as it does a large adsorbed molecule, far too high. The methods' agreement is therefore also counted without it. A value “on a cluster” is a hybrid's on the slab, corrected to the named method on a cluster that is cut from it, and so isn't independent of that hybrid's."}, {"for": ["Ge(110), with one H on each top Ge atom; site 1; (*Ge)(*GeH)₂GeH; bond to H", "Ge(111), with one H on each top Ge atom; site 1; (*Ge)₃GeH; bond to H"], "about": "Plane-wave PAW DFT on slabs in VASP 6.6.1, with no zero-point terms. A learned potential proposed the structures, r²SCAN+rVV10 converged them, and any other method is a single point on those. Where 17 saddles from the same search were set against experiments, mostly for small molecules on silicon and metals, r²SCAN+rVV10's energy from the gas was off by 0.38 eV on average (70% of their mean size), and too low in 16. Against seven measured activation energies of eliminations from silanes, halodisilanes and germanes in the gas, r²SCAN+rVV10 with zero-point terms was off by 0.18 eV on average (8%), and missed our mark on the changes between like reactions (0.28 eV off, or about 100% of their mean size). On those molecules ωB97M-V (7%) and CCSD(T) (5%) met our marks. The highest step of one atom's removal didn't predict the measured activation energies of eight whole etches of Si and SiO₂, and missed our mark. Three of those, all by halogens or their atoms, had a stage for which no path to a stable product was found, and the other five were off by 0.8 eV on average (about 80%). These checks, and any counts of repeated searches, are from calculations in our DFT code, another code. The quickest 26 of 28 steps that were searched afresh in both codes had the same sort of outcome, though in one a search found only a part of the path. Their r²SCAN+rVV10 barriers and other energies differed by a mean 0.018 eV (under 2%), and by at most 0.05 eV but for two reaction energies (0.13 and 0.28 eV), whose searches probably found different products. The other 2 weren't compared. RPBE has no dispersion term, so can put a state that dispersion binds, as it does a large adsorbed molecule, far too high. The methods' agreement is therefore also counted without it."}], "members": [{"member": "Ge(100)-(2×1), with one H on each dimer atom; site 1; (*Ge)₂(*GeH)GeH; bond to H", "note": "No saddle was found. Its own record lists a doubt. A search for the etchant's first reaction there has a record of its own. Its path was found by leading the etchant in along one line, and a free one may react elsewhere first. Its molecule's second half binds only later, and may well land elsewhere.", "r²SCAN+rVV10": 0.21, "CCSD(T) on a cluster": 0.16, "HSE06-D3(BJ)": 0.16, "rev-vdW-DF2": 0.17, "RPBE": 0.0, "ωB97M-V on a cluster": 0.17}, {"member": "Ge(110), with one H on each top Ge atom; site 1; (*Ge)(*GeH)₂GeH; bond to H", "note": "No path was found. A search for the etchant's first reaction there has a record of its own."}, {"member": "Ge(111), with one H on each top Ge atom; site 1; (*Ge)₃GeH; bond to H", "note": "No path was found. A search for the etchant's first reaction there has a record of its own."}, {"member": "Si(110), with one H on each top Si atom; site 1; (*Si)(*SiH)₂SiH; bond to H", "note": "No saddle was found. Its own record lists a doubt. A search for the etchant's first reaction there has a record of its own. Its path was found by leading the etchant in along one line, and a free one may react elsewhere first. Its molecule's second half binds only later, and may well land elsewhere.", "r²SCAN+rVV10": 0.13, "CCSD(T) on a cluster": 0.09, "HSE06-D3(BJ)": 0.1, "rev-vdW-DF2": 0.11, "RPBE": 0.0, "ωB97M-V on a cluster": 0.1}], "agreement": {"margin": 0.03, "all methods but CCSD(T) on a cluster and RPBE and ωB97M-V on a cluster": {"on_each_member's_sign": {"agree": 2, "disagree": 0}, "on_each_pair's_order": {"agree": 1, "disagree": 0}}, "all methods": {"on_each_member's_sign": {"agree": 0, "disagree": 0, "too_close_to_tell": 2}, "on_each_pair's_order": {"agree": 0, "disagree": 0, "too_close_to_tell": 1}}, "HSE06-D3(BJ) against r²SCAN+rVV10": {"on_each_member's_sign": {"agree": 2, "disagree": 0}, "on_each_pair's_order": {"agree": 1, "disagree": 0}, "mean_difference": -0.04, "mean_absolute_difference_as_percent_of_the_mean_size": 23.5, "mean_absolute_difference_in_changes_between_members_as_percent_of_their_mean_size": 25.0}, "rev-vdW-DF2 against r²SCAN+rVV10": {"on_each_member's_sign": {"agree": 2, "disagree": 0}, "on_each_pair's_order": {"agree": 1, "disagree": 0}, "mean_difference": -0.03, "mean_absolute_difference_as_percent_of_the_mean_size": 17.6, "mean_absolute_difference_in_changes_between_members_as_percent_of_their_mean_size": 25.0}, "CCSD(T) on a cluster against r²SCAN+rVV10": {"on_each_member's_sign": {"agree": 2, "disagree": 0}, "on_each_pair's_order": {"agree": 1, "disagree": 0}, "mean_difference": -0.045, "mean_absolute_difference_as_percent_of_the_mean_size": 26.5, "mean_absolute_difference_in_changes_between_members_as_percent_of_their_mean_size": 12.5}, "RPBE against r²SCAN+rVV10": {"on_each_member's_sign": {"agree": 0, "disagree": 0, "too_close_to_tell": 2}, "on_each_pair's_order": {"agree": 0, "disagree": 0, "too_close_to_tell": 1}, "mean_difference": -0.17, "mean_absolute_difference_as_percent_of_the_mean_size": 100.0, "mean_absolute_difference_in_changes_between_members_as_percent_of_their_mean_size": 100.0}, "ωB97M-V on a cluster against r²SCAN+rVV10": {"on_each_member's_sign": {"agree": 2, "disagree": 0}, "on_each_pair's_order": {"agree": 1, "disagree": 0}, "mean_difference": -0.035, "mean_absolute_difference_as_percent_of_the_mean_size": 20.6, "mean_absolute_difference_in_changes_between_members_as_percent_of_their_mean_size": 12.5}}}, {"quantity": "the reaction energy, in eV", "methods_and_checks": [{"for": ["Ge(100)-(2×1), with one H on each dimer atom; site 1; (*Ge)₂(*GeH)GeH; bond to H", "Si(110), with one H on each top Si atom; site 1; (*Si)(*SiH)₂SiH; bond to H"], "about": "Plane-wave PAW DFT on slabs in VASP 6.6.1, with no zero-point terms. A learned potential proposed the structures, r²SCAN+rVV10 converged them, and any other method is a single point on those. Where 17 saddles from the same search were set against experiments, mostly for small molecules on silicon and metals, r²SCAN+rVV10's energy from the gas was off by 0.38 eV on average (70% of their mean size), and too low in 16. Against seven measured activation energies of eliminations from silanes, halodisilanes and germanes in the gas, r²SCAN+rVV10 with zero-point terms was off by 0.18 eV on average (8%), and missed our mark on the changes between like reactions (0.28 eV off, or about 100% of their mean size). On those molecules ωB97M-V (7%) and CCSD(T) (5%) met our marks. The highest step of one atom's removal didn't predict the measured activation energies of eight whole etches of Si and SiO₂, and missed our mark. Three of those, all by halogens or their atoms, had a stage for which no path to a stable product was found, and the other five were off by 0.8 eV on average (about 80%). These checks, and any counts of repeated searches, are from calculations in our DFT code, another code. The quickest 26 of 28 steps that were searched afresh in both codes had the same sort of outcome, though in one a search found only a part of the path. Their r²SCAN+rVV10 barriers and other energies differed by a mean 0.018 eV (under 2%), and by at most 0.05 eV but for two reaction energies (0.13 and 0.28 eV), whose searches probably found different products. The other 2 weren't compared. RPBE has no dispersion term, so can put a state that dispersion binds, as it does a large adsorbed molecule, far too high. The methods' agreement is therefore also counted without it. A value “on a cluster” is a hybrid's on the slab, corrected to the named method on a cluster that is cut from it, and so isn't independent of that hybrid's."}, {"for": ["Ge(110), with one H on each top Ge atom; site 1; (*Ge)(*GeH)₂GeH; bond to H", "Ge(111), with one H on each top Ge atom; site 1; (*Ge)₃GeH; bond to H"], "about": "Plane-wave PAW DFT on slabs in VASP 6.6.1, with no zero-point terms. A learned potential proposed the structures, r²SCAN+rVV10 converged them, and any other method is a single point on those. Where 17 saddles from the same search were set against experiments, mostly for small molecules on silicon and metals, r²SCAN+rVV10's energy from the gas was off by 0.38 eV on average (70% of their mean size), and too low in 16. Against seven measured activation energies of eliminations from silanes, halodisilanes and germanes in the gas, r²SCAN+rVV10 with zero-point terms was off by 0.18 eV on average (8%), and missed our mark on the changes between like reactions (0.28 eV off, or about 100% of their mean size). On those molecules ωB97M-V (7%) and CCSD(T) (5%) met our marks. The highest step of one atom's removal didn't predict the measured activation energies of eight whole etches of Si and SiO₂, and missed our mark. Three of those, all by halogens or their atoms, had a stage for which no path to a stable product was found, and the other five were off by 0.8 eV on average (about 80%). These checks, and any counts of repeated searches, are from calculations in our DFT code, another code. The quickest 26 of 28 steps that were searched afresh in both codes had the same sort of outcome, though in one a search found only a part of the path. Their r²SCAN+rVV10 barriers and other energies differed by a mean 0.018 eV (under 2%), and by at most 0.05 eV but for two reaction energies (0.13 and 0.28 eV), whose searches probably found different products. The other 2 weren't compared. RPBE has no dispersion term, so can put a state that dispersion binds, as it does a large adsorbed molecule, far too high. The methods' agreement is therefore also counted without it."}], "members": [{"member": "Ge(100)-(2×1), with one H on each dimer atom; site 1; (*Ge)₂(*GeH)GeH; bond to H", "note": "Its own record lists a doubt. A search for the etchant's first reaction there has a record of its own.", "r²SCAN+rVV10": -6.02, "CCSD(T) on a cluster": -6.05, "HSE06-D3(BJ)": -6.03, "rev-vdW-DF2": -5.82, "RPBE": -5.72, "ωB97M-V on a cluster": -6.07}, {"member": "Ge(110), with one H on each top Ge atom; site 1; (*Ge)(*GeH)₂GeH; bond to H", "note": "Its own record lists a doubt. A search for the etchant's first reaction there has a record of its own.", "r²SCAN+rVV10": -6.06, "HSE06-D3(BJ)": -6.06, "rev-vdW-DF2": -5.87, "RPBE": -5.74}, {"member": "Ge(111), with one H on each top Ge atom; site 1; (*Ge)₃GeH; bond to H", "note": "Its own record lists a doubt. A search for the etchant's first reaction there has a record of its own.", "r²SCAN+rVV10": -6.04, "HSE06-D3(BJ)": -6.05, "rev-vdW-DF2": -5.84, "RPBE": -5.73}, {"member": "Si(110), with one H on each top Si atom; site 1; (*Si)(*SiH)₂SiH; bond to H", "note": "Its own record lists a doubt. A search for the etchant's first reaction there has a record of its own.", "r²SCAN+rVV10": -6.65, "CCSD(T) on a cluster": -6.74, "HSE06-D3(BJ)": -6.65, "rev-vdW-DF2": -6.4, "RPBE": -6.25, "ωB97M-V on a cluster": -6.73}], "agreement": {"margin": 0.03, "all methods but CCSD(T) on a cluster and RPBE and ωB97M-V on a cluster": {"on_each_member's_sign": {"agree": 4, "disagree": 0}, "on_each_pair's_order": {"agree": 3, "disagree": 0, "too_close_to_tell": 3}}, "all methods": {"on_each_member's_sign": {"agree": 4, "disagree": 0}, "on_each_pair's_order": {"agree": 3, "disagree": 0, "too_close_to_tell": 3}}, "HSE06-D3(BJ) against r²SCAN+rVV10": {"on_each_member's_sign": {"agree": 4, "disagree": 0}, "on_each_pair's_order": {"agree": 3, "disagree": 0, "too_close_to_tell": 3}, "mean_difference": -0.005, "mean_absolute_difference_as_percent_of_the_mean_size": 0.1, "mean_absolute_difference_in_changes_between_members_as_percent_of_their_mean_size": 2.1}, "rev-vdW-DF2 against r²SCAN+rVV10": {"on_each_member's_sign": {"agree": 4, "disagree": 0}, "on_each_pair's_order": {"agree": 4, "disagree": 0, "too_close_to_tell": 2}, "mean_difference": 0.21, "mean_absolute_difference_as_percent_of_the_mean_size": 3.4, "mean_absolute_difference_in_changes_between_members_as_percent_of_their_mean_size": 9.4}, "RPBE against r²SCAN+rVV10": {"on_each_member's_sign": {"agree": 4, "disagree": 0}, "on_each_pair's_order": {"agree": 3, "disagree": 0, "too_close_to_tell": 3}, "mean_difference": 0.332, "mean_absolute_difference_as_percent_of_the_mean_size": 5.4, "mean_absolute_difference_in_changes_between_members_as_percent_of_their_mean_size": 16.2}, "CCSD(T) on a cluster against r²SCAN+rVV10": {"on_each_member's_sign": {"agree": 2, "disagree": 0}, "on_each_pair's_order": {"agree": 1, "disagree": 0}, "mean_difference": -0.06, "mean_absolute_difference_as_percent_of_the_mean_size": 0.9, "mean_absolute_difference_in_changes_between_members_as_percent_of_their_mean_size": 9.5}, "ωB97M-V on a cluster against r²SCAN+rVV10": {"on_each_member's_sign": {"agree": 2, "disagree": 0}, "on_each_pair's_order": {"agree": 1, "disagree": 0}, "mean_difference": -0.065, "mean_absolute_difference_as_percent_of_the_mean_size": 1.0, "mean_absolute_difference_in_changes_between_members_as_percent_of_their_mean_size": 4.8}}}]}